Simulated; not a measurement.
{"formula": "CaNi5", "space_group": "P6/mmm", "property": "optical response and colour of a metal", "method": {"name": "r²SCAN", "program": "dft", "known_error": "In our tests on 21 metals, its reflectance near 633 nm missed the measured one by 4 percentage points in the median, but by 19 to 28 in copper, TiN and AuAl₂, and in an earlier test by 38 in VN."}, "notes": ["The spectrum is that of independent particles, without local fields or spin–orbit coupling. The free electrons' damping isn't calculated, but taken as 0.1 eV. The transitions between bands are smeared by 0.1 eV, and their lifetimes, which would smooth peaks and dips, are left out.", "A reflectance is a flat surface's at normal incidence, and the colour is that of its mirror reflection in daylight. They and ε are means over polarisations. The film is free-standing and has that mean ε, and the sunlight is AM1.5G. The sphere is far smaller than the wavelength, and a value for a range is a mean over photon energy.", "These are the figures of the magnetic order that is given, and can change much with that order. The plasma energy and colour can be far off if the moments are false.", "The lowest plasmon is taken as the first energy at which ε₁ rises through zero with an ε₂ under 2, or under 5 if that zero is sharp. The strongest peak of energy loss can lie far higher. Over 8 eV ε₁ often grazes zero, so the plasmon can be many eV wide, and another zero could have counted. Its energy hasn't been tested against measurement.", "The remaining notes are on the crystal's structure and ground state.", "r²SCAN can give a metal moments that are too large, or that the real one lacks, and can choose the wrong order."], "values": {"unscreened_plasma_energy_of_free_electrons_eV": 4.48, "least_unscreened_plasma_energy_over_polarisations_eV": 4.26, "polarisation_of_plasmon_and_onset": "along c", "lowest_plasmon_eV": 8.02, "interband_onset_eV": null, "reflectance_percent": {"450 nm": 54, "550 nm": 61, "633 nm": 63, "650 nm": 63}, "permittivity_at_633_nm": {"ε1": -8.3, "ε2": 20}, "interband_ε2": {"0.5 eV": 53, "0.75 eV": 40, "1 eV": 42, "1.25 eV": 28, "1.5 eV": 26, "2 eV": 19, "3 eV": 11, "5 eV": 5.1}, "plasmonic_quality_−ε1/ε2_at_633_nm": 0.41, "colour_CIELAB": {"L*": 82, "a*": -1, "b*": 6, "C*": 6}, "sunlight_absorbed_by_an_opaque_piece_percent": 36, "daylight_through_a_10_nm_film_percent": 25, "width_of_hyperbolic_range_eV": 0.0, "absorption_of_a_small_sphere_in_water_um2_per_um3": {"400 to 700 nm": 18, "700 to 1350 nm": 4.7}, "mean_interband_ε2_from_800_to_2500_nm": 36}, "structure": {"cell": {"a": 4.88, "c": 3.891}, "sites": [["Ca", "1a", 0, 0, 0], ["Ni", "2c", "1/3", "2/3", 0], ["Ni", "3g", 0.5, 0, 0.5]], "relaxed_in": "r²SCAN", "starting_structure": "a calculated one from the Materials Project"}, "ground_state": {"method": "r²SCAN", "program": "dft", "energy_above_hull_meV_per_atom": 1, "magnetic_order": "ferromagnetic"}, "notes_on_the_results": {"notes": ["The free electrons' plasma energy is 4.48 eV (4.3 across c and 4.9 along c). The plasmon is given for light polarised along c, where the crystal conducts best. With the transitions between bands, the lowest plasmon lies at 8.02 eV, where that polarisation's ε₁ rises through zero and ε₂, with the free electrons' part, is 1.3.", "For light polarised along c, the ε₂ of the transitions between bands is already over 1 at 0.3 eV, the lowest energy that is looked at, so no onset is given. A clear window, in which it stays under 1 just above the plasmon, is looked for only where the plasmon lies under 5 eV.", "The absorption of a small sphere of it in water has no strong, clear peak between 0.5 and 5 eV, but rises to 99 μm² per μm³ by 5 eV. The sphere's plasmon needs ε₁ near −3.5 and a small ε₂."]}, "run_times": {"this_property": ["r²SCAN single point with independent-particle optics (6 atoms, 1,300 k-points, 56 empty bands, spin-polarised): 16 min on 4 vCPUs (AMD EPYC)."]}}